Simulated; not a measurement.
{"formula": "Sr6InGa2", "space_group": "Immm", "property": "electric field gradients and quadrupole couplings", "method": {"name": "r²SCAN", "program": "dft", "known_error": "These runs use the DFT code's usual PAW data, as the ground state did."}, "notes": ["The gradients are for atoms at rest. Vzz is the tensor's principal value of largest size. A coupling is the size of eQVzz/h, for the isotope's tabulated quadrupole moment Q (Stone, IAEA, INDC(NDS)-0833, 2021). A site's number counts its element's sites in the structure's order.", "Spin–orbit coupling is left out, which can move the gradients at and beside In. In our tests it moved some heavy elements' by next to nothing, and Bi's in Bi₂Se₃ by over half.", "The gradients are those of the magnetic state, whose order, uneven filling of the orbitals or slight distortion can give a site a gradient or an asymmetry that the structure's symmetry forbids. Where it makes a site's atoms differ, the largest is given. An NQR line leaves out the hyperfine field of that order, which would split it."], "caution": "Some of these results are doubtful; see the notes after them.", "structure": {"cell": {"a": 10.691, "b": 11.104, "c": 11.705}, "sites": [["Sr", "8l", 0, 0.1861, 0.2486], ["Sr", "8m", 0.3174, 0, 0.3357], ["Sr", "8n", 0.2766, 0.1772, 0], ["In", "2a", 0, 0, 0], ["In", "2c", 0.5, 0.5, 0], ["Ga", "4g", 0, 0.3231, 0], ["Ga", "4j", 0.5, 0, 0.1068]], "relaxed_in": "r²SCAN", "starting_structure": "a calculated one from the Alexandria database"}, "values": {"sites": {"Sr1": {"Vzz_1e21_V_per_m2": -6.11, "asymmetry": 0.99, "isotope": "87Sr", "quadrupole_coupling_size_MHz": 45.1, "highest_NQR_line_MHz": 6.88}, "Sr2": {"Vzz_1e21_V_per_m2": 1.89, "asymmetry": 0.72, "isotope": "87Sr", "quadrupole_coupling_size_MHz": 14.0, "highest_NQR_line_MHz": 2.23}, "Sr3": {"Vzz_1e21_V_per_m2": -7.44, "asymmetry": 0.45, "isotope": "87Sr", "quadrupole_coupling_size_MHz": 54.9, "highest_NQR_line_MHz": 9.0}, "In1": {"Vzz_1e21_V_per_m2": 10.7, "asymmetry": 0.75, "isotope": "115In", "quadrupole_coupling_size_MHz": 200, "highest_NQR_line_MHz": 31.7}, "In2": {"Vzz_1e21_V_per_m2": -3.38, "asymmetry": 0.18, "isotope": "115In", "quadrupole_coupling_size_MHz": 63.1, "highest_NQR_line_MHz": 10.5}, "Ga1": {"Vzz_1e21_V_per_m2": 6.51, "asymmetry": 0.09, "Vzz_axis": "along b (towards a neighbouring In)", "isotope": "69Ga", "quadrupole_coupling_size_MHz": 26.9, "highest_NQR_line_MHz": 13.5}, "Ga2": {"Vzz_1e21_V_per_m2": -7.23, "asymmetry": 0.21, "Vzz_axis": "along c (towards a neighbouring Ga)", "isotope": "69Ga", "quadrupole_coupling_size_MHz": 29.9, "highest_NQR_line_MHz": 15.1}}}, "ground_state": {"method": "r²SCAN", "program": "dft", "energy_above_hull_meV_per_atom": 35, "magnetic_order": "ferromagnetic"}, "notes_on_the_results": {"notes": ["At Ga1, a coarser mesh of k-points changes the gradient by 20%.", "At Sr1, Sr2, Sr3, In1 and In2, a coarser mesh of k-points may change the gradient by up to a quarter, or by 0.04 × 10²¹ V/m² where it is small.", "Where the asymmetry is near 1, Vzz's sign and axis say little.", "The remaining notes are on the crystal's structure and ground state.", "DFT often gives a metal weak moments that the real one lacks, so this one's may not be real."]}, "run_times": {"this_property": ["r²SCAN single point with electric field gradients (18 atoms, 288 k-points, spin-polarised): 2.9 min on 16 vCPUs (Intel Xeon).", "r²SCAN single point with electric field gradients on a coarser k-mesh as a check (18 atoms, 5×5×5 k-mesh, spin-polarised): 5.7 min on 16 vCPUs (Intel Xeon).", "Together these used 2.3 vCPU-hours."]}}